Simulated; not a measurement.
{"formula": "Sr6YFe(BO3)6", "space_group": "R-3", "property": "Bader charges", "method": {"name": "r²SCAN+U (U = 2.5 eV on Fe), with Bader's analysis of the density", "program": "our DFT code", "known_error": "In our tests on over 100 crystals, our DFT code's and VASP's mean charges of an element differed by 0.01 e in the median, and by about 0.3 e at most, in perchlorates, where our DFT code's match a calculation with all the electrons."}, "notes": ["Sites are numbered by element in the order of the structure's list, and are given only where an element's atoms differ by 0.05 e or more.", "A Bader charge is not an oxidation state: in a salt it's usually smaller, and in an alloy it also counts how the atoms share the space.", "Our own script averages the atoms' charges, and gives any maximum of the density on a bond between two like atoms of a non-metal or metalloid to those atoms.", "The remaining notes are on the crystal's structure and ground state.", "In our tests on oxides, the gap in r²SCAN with a U missed measured ones by 0.5 eV on average, and was about as often too wide as too narrow.", "r²SCAN+U can choose the wrong magnetic order, or give one to a crystal that really has none."], "caution": "The crystal's structure or ground state is in some doubt; see the notes after the results.", "values": {"mean_charges_e": {"Sr": 1.66, "Y": 2.29, "Fe": 1.98, "B": 2.39, "O": -1.59}, "charges_of_unlike_sites_e": {"O1": -1.61, "O2": -1.59, "O3": -1.55}, "mean_basin_volumes_Å3": {"Sr": 16.3, "Y": 12.3, "Fe": 7.6, "B": 1.5, "O": 14.9}}, "structure": {"cell": {"a": 12.202, "c": 9.182}, "sites": [["Sr", "18f", 0.043, 0.4714, 0.3062], ["Y", "3a", 0, 0, 0], ["Fe", "3b", 0, 0, 0.5], ["B", "18f", 0.0574, 0.1939, 0.2403], ["O", "18f", 0.0055, 0.263, 0.1904], ["O", "18f", 0.0341, 0.872, 0.1496], ["O", "18f", 0.0461, 0.1596, 0.386]], "relaxed_in": "r²SCAN+U (U = 2.5 eV on Fe)", "starting_structure": "a calculated one from the Materials Cloud three-dimensional crystals database, as copied in the data set Massive Atomic Diversity"}, "ground_state": {"method": "r²SCAN+U", "program": "our DFT code", "energy_above_hull_meV_per_atom": 0, "magnetic_order": "ferromagnetic", "kind_of_order_is_decided_in_this_method": false}, "notes_on_the_results": {"notes": ["The remaining notes are on the crystal's structure and ground state.", "The magnetic order is undecided, since the lowest states are too close to rank with confidence. The spins lie 7.7 Å or more apart and hardly couple, so they would be paramagnetic at all but the lowest temperatures."]}, "run_times": {"this_property": ["Our DFT code, r²SCAN+U single point with Bader charges (32 atoms, 100 k-points, spin-polarised): 37 s on 16 vCPUs (AMD EPYC)."]}}